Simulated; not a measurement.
{"formula": "GaGeAsS", "space_group": "P3m1", "property": "piezoelectric response", "method": {"name": "r²SCAN+rVV10, from the Berry phases and stresses of strained cells, the Born charges and the vibrations at Γ, at 0 K, with the response to a field in r²SCAN", "program": "dft", "known_error": "In our tests of r²SCAN on three crystals like wurtzite, d₃₃ was 2 to 20% from the measured one, and a soft crystal's coefficients, or those whose electrons' and atoms' parts largely cancel, can be much further off."}, "notes": ["The coefficients are the independent ones of one domain, in Voigt's notation, with x along a and y in the plane of a and b. e is for a held strain, and d for a free crystal. Both change sign in the inverted crystal.", "The remaining notes are on the crystal's structure and ground state.", "The gap in r²SCAN+rVV10 is typically 20 to 30% too narrow, by our tests."], "values": {"largest_longitudinal_e_C_per_m2": 0.2, "largest_longitudinal_d_pC_per_N": 2.0, "largest_shear_d_pC_per_N": 3.7, "size_of_hydrostatic_d_pC_per_N": 0.1, "largest_longitudinal_g_mV_m_per_N": 32.3, "largest_thickness_coupling_k2_percent": 0.4, "largest_shear_thickness_coupling_k2_percent": 0.6, "largest_clamped_film_e31f_C_per_m2": 0.23, "largest_harvesting_figure_GPa": 0.58, "e_C_per_m2": {"e15": 0.02, "e22": 0.18, "e31": 0.12, "e33": -0.03}, "d_pC_per_N": {"d15": -0.4, "d22": 1.8, "d31": 0.9, "d33": -2.0}, "elastic_constants_GPa": {"C11": 126, "C12": 28.3, "C13": 13.6, "C33": 27.0, "C44": 10.5, "C14": -6.0}}, "structure": {"cell": {"a": 3.701, "c": 7.781}, "sites": [["Ga", "1a", 0, 0, 0], ["Ge", "1a", 0, 0, 0.3117], ["As", "1b", "1/3", "2/3", 0.4587], ["S", "1c", "2/3", "1/3", 0.8719]], "relaxed_in": "r²SCAN+rVV10", "starting_structure": "a calculated one from the Alexandria database"}, "ground_state": {"method": "r²SCAN+rVV10", "program": "dft", "energy_above_hull_meV_per_atom": 42, "magnetic_order": "none"}, "notes_on_the_results": {"notes": ["The longitudinal e is largest in size along (x, y, z) = (0.00, 0.97, 0.23), at +0.20 C/m². Of that, +0.41 comes from the electrons with the atoms held, and −0.21 from the atoms' shifts, to which the vibration at 279 cm⁻¹ (58% S, 24% Ga and 10% Ge, by kinetic energy) gives −0.14.", "A plate's most nearly longitudinal thickness vibration has a coupling k² of up to 0.4%, with the plate's normal along (x, y, z) = (0.00, 0.83, 0.56). Along it, the static permittivity with the cell held is 10.1, and the stiffness against stretching is 85 GPa. A shear thickness vibration's k² is up to 0.6%, with the normal along a. Its motion is along (x, y, z) = (0.00, 0.99, −0.15), with an e of 0.18 C/m² in size and a stiffness at zero field of 49.7 GPa. The static permittivity along that normal is 11.6.", "In a film that its substrate holds in the plane, the transverse coefficient e₃₁,f, which is the charge on its faces for a stretch in the plane, is up to 0.23 C/m² in size, with the film's normal along (x, y, z) = (0.00, −0.88, 0.47). With that normal, e₃₁,f is +0.23 C/m² for a stretch along (x, y, z) = (1.00, 0.00, 0.00), against −0.02 for one across that. Of the +0.23, +0.24 comes from the electrons with the atoms held, and −0.01 from the atoms' shifts. The harvesting figure e₃₁,f²/ε is up to 0.58 GPa, with the normal along (x, y, z) = (0.00, −0.74, 0.68), where e₃₁,f is 0.22 C/m² in size and the film's relative permittivity is 9.4.", "In size, the largest longitudinal d is 2.0 pC/N, along c. The largest voltage coefficient g of a plate with electrodes on its faces, which is d over the free crystal's permittivity, both along its normal, is 32.3 mV m/N, along c. The largest shear coefficient of any cut is 3.7 pC/N in size, with the field along a, and the shear in a plane that contains the field. The hydrostatic coefficient, which is the polarisation that an equal pressure on all sides gives, is 0.1 pC/N in size. For a field along the polar axis, in whichever sense gives the larger result, the least of the three principal strain coefficients is −0.9 pC/N."]}, "run_times": {"this_property": ["r²SCAN+rVV10 finite-difference Γ-point phonons with their ground state (4 atoms, 243 k-points): 9 s on 16 vCPUs (AMD EPYC).", "r²SCAN DFPT permittivity and Born charges with their ground state (4 atoms, 243 k-points, 1,125-point k-mesh for the density and further k-points of its own for the field's response): 82 s on 4 vCPUs (AMD EPYC).", "r²SCAN+rVV10 single point with Berry-phase polarisation, 5 runs (4 atoms, 405 k-points): 15 to 26 s each on 4 vCPUs (Intel Xeon), summing to 1.9 min.", "Together these used 15 vCPU-minutes."]}}